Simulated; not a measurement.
{"formula": "CuVP2S6", "space_group": "P1", "property": "band gap", "method": {"name": "HSE06, without phonons or spin–orbit coupling", "program": "dft", "known_error": "In our tests on 44 magnetic insulators of 3d metals, HSE06 missed the measured gap, mostly an edge of absorption, by 0.7 eV on average, and was usually too wide."}, "notes": ["The least direct gap is taken within one spin.", "HSE06's band edges were sought on its k-mesh, at points where the ground state's bands lie at or near their edges, and where its own levels pointed to a narrower gap. So a place that symmetry doesn't fix is usually taken from those bands, and is only rough.", "HSE06 can open a false gap in a magnetic chalcogenide, pnictide or intermetallic compound of V, Cr, Fe, Co or Ni that is really a metal, or make a real gap far too wide: in one of our tests three times the measured one.", "Coordinates of k are in the reciprocal axes of the conventional cell.", "The remaining notes are on the crystal's structure and ground state.", "r²SCAN+rVV10 can choose the wrong magnetic order, or give one to a crystal that really has none."], "caution": "The crystal's structure or ground state is in some doubt; see the notes after the results.", "structure": {"cell": {"a": 5.961, "b": 6.019, "c": 6.731, "alpha": 81.67, "beta": 73.09, "gamma": 59.56}, "sites": [["Cu", "1a", 0, 0, 0], ["V", "1a", 0.7071, 0.6831, 0.7711], ["P", "1a", 0.3437, 0.3401, 0.9496], ["P", "1a", 0.4522, 0.3355, 0.6113], ["S", "1a", 0.131, 0.3606, 0.5449], ["S", "1a", 0.3557, 0.9927, 0.0442], ["S", "1a", 0.5016, 0.6548, 0.5343], ["S", "1a", 0.6243, 0.3767, 0.0374], ["S", "1a", 0.7949, 0.9993, 0.5304], ["S", "1a", 0.9648, 0.6477, 0.0346]], "relaxed_in": "r²SCAN+rVV10", "starting_structure": "a calculated one from the Materials Project"}, "values": {"band_gap_eV": 1.91, "gap_type": "indirect", "valence_top_at": "near k = (0.5, 0.25, −0.33)", "conduction_bottom_at": "zone-boundary point k = (0.5, 0, 0)", "least_direct_gap_eV": 2.01, "least_direct_gap_at": "near k = (0.48, 0.1, −0.26)"}, "ground_state": {"method": "r²SCAN+rVV10", "program": "dft", "energy_above_hull_meV_per_atom": 18, "band_gap_eV": 0.59, "magnetic_order": "ferromagnetic", "kind_of_order_is_decided_in_this_method": false}, "notes_on_the_results": {"notes": ["Both edges belong to the majority spin.", "The remaining notes are on the crystal's structure and ground state.", "The magnetic order is undecided, since the lowest states are too close to rank with confidence.", "The gap depends on the order: in r²SCAN+rVV10 and on the same k-points, another state, with opposed spins and no net moment, has a gap that is 0.08 eV wider."]}, "run_times": {"this_property": ["HSE06 single point with band energies (10 atoms, 48 k-points, bands at 9 k-points, spin-polarised): 82 s on 16 vCPUs (AMD EPYC)."]}}